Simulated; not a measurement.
{"material": "HfO2 with Sc on 12.5% of the cation sites and compensating vacancies on 3.12% of the O sites, stress-free", "wanted": "its permittivity, stiffness and piezoelectric constants", "series": ["Fluorite oxides with 4 Sc on cation sites and 2 anion vacancies, in a cell of 32 formula units, stress-free: the host changes", "HfO2 with 4 X on cation sites and 2 anion vacancies, in a cell of 32 formula units, stress-free: the element X changes", "HfO2 with 2n Sc on cation sites and n anion vacancies, in a cell of 32 formula units, stress-free: the number n changes"], "method": "Plane-wave PAW DFT in our DFT code, at 0 K, in a neutral periodic cell of 32 formula units, Hf28Sc4O62, with a smooth cutoff centred at 570 eV (510 in HSE06). Structures were searched with the learned potential PET-MAD, and relaxed on the forces of r²SCAN+rVV10. The cations are in one fixed quasi-random arrangement. Vacancies and guest anions are on the lowest sites that a search of each stress-free phase found. The search for the tetragonal phase leans against forms in which Hf and Zr lose their eighth bond, so such a form can lie lower. The cell's edges are relaxed and its angles held, but for the monoclinic one. Values in r²SCAN, PBEsol, LDA and HSE06 are each relaxed again in that functional, on its own lattice. Gaps are between the last filled and the first empty level on four k-points that include Γ, after a search for lower electronic states. Optical permittivities and Born charges are by perturbation theory, on k-points that our DFT code refines. The ions' harmonic response, the stiffness and the Berry phases are by finite differences on the k-point (¼, ¼, ¼), and in HSE06 on those four points.", "definitions": "Permittivities are relative and at fixed strain, stiffnesses are at fixed field, and piezoelectric constants are the proper ones. All are those of one domain, with no part from moving walls, hopping defects or a change of phase. Axes 1, 2 and 3 are x, y and z, which lie along or near each cell's a, b and c. In the polar phase a is the long axis, and c points along the polarisation as counted from the fluorite structure. The tetragonal phase has a cell like the fluorite's, and its fourfold axis is that of its largest shift, which is usually a. d33f is along c, with the plane across it clamped. A mean is a third of the trace. The effective polar frequency is that at which one vibration with all the Born charges' strength would give the ions' part of the permittivity. The shifts are means along axis 3, for a field or a strain along it, and linearity is tested only there. Coordinations are Hoppe's effective ones.", "known_errors": ["Mean errors of r²SCAN+rVV10 against measurements at room temperature, with marks that were set beforehand: monoclinic and polar fluorites' static permittivity, 17% on 4 values (mark 25%); bulk yttria-stabilised zirconia's static permittivity, 21% on 4 values (mark 20%) and 44% on 1 change with doping, which misses; doped tetragonal and cubic films' static permittivity, 41% on 6 values (mark 25%), which misses; yttria-stabilised zirconia's optical permittivity, 9% on 1 value (mark 10%).", "For HfO2 and its alloys alone, the sizes were off by these amounts: static permittivity −31 to +145% (8 values).", "For ZrO2 and its alloys alone, the sizes were off by these amounts: static permittivity −11 to +27% (6 values); optical permittivity +9% (1 value).", "Laboratories differ by up to about half on these permittivities. Stiffnesses, piezoelectric constants, strained films and uncompensated vacancies weren't checked against measurements.", "Against denser k-meshes, in one or two doped cells, the semilocal permittivities, stiffnesses and e33 moved by 0.2% at most, and the shears' e by under 2%, but the one k-point splits tetragonal HfO2's two equal principal values by up to 6%.", "In 16 polar cells VASP, along our DFT code's patterns of shifts, differed on average by 2.9% in the ions' part of ε33, 3.7% in e33 and 0.6% in C33.", "In 3 doped hafnias, the standard deviation between two or three quasi-random arrangements was 0 to 2% in the monoclinic phase's mean static permittivity, 1 to 5% in the polar one's, 18 to 39% in the tetragonal one's and 7 to 43% in e33.", "In 5 doped zirconias, the standard deviation between two or three quasi-random arrangements was 0 to 1% in the monoclinic phase's mean static permittivity, 1 to 10% in the polar one's, 2 to 7% in the tetragonal one's and 3 to 32% in e33."], "doubts": ["Some of these results are doubtful; see the notes after them."], "phases": {"polar orthorhombic (Pca2₁)": {"mean_static_permittivity": {"r²SCAN+rVV10": 21.2, "r²SCAN": 21.8, "PBEsol": 22.5, "LDA": 21.5, "HSE06": 21.1}, "static_permittivity_11_22_33": {"r²SCAN+rVV10": [19.0, 21.3, 23.2], "r²SCAN": [19.5, 22.0, 23.9], "PBEsol": [20.3, 23.0, 24.2], "LDA": [19.3, 21.9, 23.2], "HSE06": [18.8, 21.1, 23.4]}, "mean_optical_permittivity": {"r²SCAN+rVV10": 4.67, "r²SCAN": 4.64, "PBEsol": 5.07, "LDA": 5.09, "HSE06": 4.34}, "e33_C_per_m2": {"r²SCAN+rVV10": -0.97, "r²SCAN": -0.87, "PBEsol": -0.9, "LDA": -1.0, "HSE06": -0.87}, "e31_C_per_m2": {"r²SCAN+rVV10": -0.88, "r²SCAN": -1.13, "PBEsol": -0.86, "LDA": -0.55, "HSE06": -1.19}, "e32_C_per_m2": {"r²SCAN+rVV10": -1.02, "r²SCAN": -1.03, "PBEsol": -0.98, "LDA": -0.95, "HSE06": -0.99}, "e15_C_per_m2": {"r²SCAN+rVV10": -0.07, "r²SCAN": -0.12, "PBEsol": -0.07, "LDA": 0.0, "HSE06": -0.13}, "e24_C_per_m2": {"r²SCAN+rVV10": 0.59, "r²SCAN": 0.57, "PBEsol": 0.61, "LDA": 0.66, "HSE06": 0.51}, "d33_pm_per_V": {"r²SCAN+rVV10": -1.5, "r²SCAN": -1.1, "PBEsol": -1.5, "LDA": -1.9, "HSE06": -1.1}, "d31_pm_per_V": {"r²SCAN+rVV10": -1.1, "r²SCAN": -2.2, "PBEsol": -1.2, "LDA": 0.1, "HSE06": -2.5}, "d32_pm_per_V": {"r²SCAN+rVV10": -1.6, "r²SCAN": -1.5, "PBEsol": -1.6, "LDA": -1.7, "HSE06": -1.3}, "d15_pm_per_V": {"r²SCAN+rVV10": -0.9, "r²SCAN": -1.6, "PBEsol": -0.9, "LDA": 0.1, "HSE06": -1.7}, "d24_pm_per_V": {"r²SCAN+rVV10": 7.4, "r²SCAN": 7.2, "PBEsol": 8.1, "LDA": 8.4, "HSE06": 6.2}, "d33f_pm_per_V": {"r²SCAN+rVV10": -2.42, "r²SCAN": -2.18, "PBEsol": -2.37, "LDA": -2.51, "HSE06": -2.15}, "C11_C22_C33_GPa": {"r²SCAN+rVV10": [383, 400, 398], "r²SCAN": [365, 396, 396], "PBEsol": [364, 379, 379], "LDA": [396, 401, 396], "HSE06": [356, 400, 400]}, "C23_C13_C12_GPa": {"r²SCAN+rVV10": [132, 116, 151], "r²SCAN": [129, 108, 141], "PBEsol": [128, 113, 145], "LDA": [138, 129, 163], "HSE06": [128, 101, 136]}, "C44_C55_C66_GPa": {"r²SCAN+rVV10": [81, 78, 115], "r²SCAN": [81, 75, 111], "PBEsol": [76, 74, 108], "LDA": [79, 79, 116], "HSE06": [83, 73, 110]}, "Hill_bulk_and_shear_moduli_GPa": {"r²SCAN+rVV10": [219, 104], "r²SCAN": [212, 102], "PBEsol": [210, 98], "LDA": [228, 103], "HSE06": [209, 103]}, "gap_eV": {"r²SCAN+rVV10": 4.3, "r²SCAN": 4.36, "PBEsol": 3.81, "LDA": 3.79, "HSE06": 5.45}, "lattice_constants_A": {"r²SCAN+rVV10": [5.204, 5.03, 5.055], "r²SCAN": [5.22, 5.041, 5.07], "PBEsol": [5.202, 5.027, 5.052], "LDA": [5.154, 4.986, 5.008], "HSE06": [5.219, 5.044, 5.071]}, "what_explains_them_in_r²SCAN+rVV10": {"volume_per_cation_site_A3": 33.08, "density_g_per_cm3": 9.678, "by_element": {"Sc": {"coordination": 6.1, "bond_A": 2.126, "bader_charge_e": 2.12, "mean_born_charge_e": 3.92, "shift_against_O_pm_per_MV_per_cm": 0.9, "shift_against_O_pm_per_percent_of_strain": -0.82}, "Hf": {"coordination": 6.6, "bond_A": 2.125, "bader_charge_e": 2.72, "mean_born_charge_e": 5.15, "shift_against_O_pm_per_MV_per_cm": 0.76, "shift_against_O_pm_per_percent_of_strain": -0.76}, "O": {"coordination": 3.4, "bond_A": 2.124, "bader_charge_e": -1.37, "mean_born_charge_e": -2.58}}, "largest_shear_stress_that_the_held_shape_leaves_GPa": 1.0, "anions'_mean_polar_shift_A": 0.245, "vacancies'_and_guest_anions'_sites": [{"what": "anion vacancy", "bonded_sites": ["Hf", "Hf", "Sc"], "nearest_dopant_A": 2.1, "nearest_vacancy_A": 3.0}, {"what": "anion vacancy", "bonded_sites": ["Hf", "Hf", "Sc"], "nearest_dopant_A": 2.1, "nearest_vacancy_A": 3.0}], "effective_polar_frequency_per_cm": 306, "ions'_part_of_the_permittivity_33": {"linear": 18.6, "between fields of ±1 MV/cm": 18.7}, "with_the_ions_clamped": {"e33_C_per_m2": 0.52, "C33_GPa": 446}, "ions'_part_of_e33_C_per_m2": {"linear": -1.49, "between strains of ±0.5%": -1.49}}}, "tetragonal (P4₂/nmc)": {"mean_static_permittivity": {"r²SCAN+rVV10": 31.5, "r²SCAN": 39.4, "PBEsol": 33.2, "LDA": 31.5, "HSE06": 34.0}, "static_permittivity's_principal_values": {"r²SCAN+rVV10": [20.1, 31.9, 42.7], "r²SCAN": [19.7, 31.4, 67.0], "PBEsol": [21.4, 32.4, 45.7], "LDA": [21.6, 34.3, 38.7], "HSE06": [19.7, 29.7, 52.7]}, "mean_optical_permittivity": {"r²SCAN+rVV10": 4.69, "r²SCAN": 4.65, "PBEsol": 5.09, "LDA": 5.13, "HSE06": 4.37}, "Hill_bulk_and_shear_moduli_GPa": {"r²SCAN+rVV10": [180, 71]}, "gap_eV": {"r²SCAN+rVV10": 4.77, "r²SCAN": 4.79, "PBEsol": 4.27, "LDA": 4.24, "HSE06": 5.98}, "lattice_constants_A": {"r²SCAN+rVV10": [5.125, 5.058, 5.058], "r²SCAN": [5.151, 5.074, 5.074], "PBEsol": [5.121, 5.058, 5.058], "LDA": [5.063, 5.012, 5.012], "HSE06": [5.143, 5.074, 5.074]}, "share_of_Hf_and_Zr_with_eight_bonds_of_those_that_vacancies_allow": {"r²SCAN+rVV10": 0.67, "r²SCAN": 0.57, "PBEsol": 0.67, "LDA": 0.71, "HSE06": 0.62}, "what_explains_them_in_r²SCAN+rVV10": {"volume_per_cation_site_A3": 32.78, "density_g_per_cm3": 9.766, "by_element": {"Sc": {"coordination": 5.8, "bond_A": 2.123, "bader_charge_e": 2.12, "mean_born_charge_e": 3.89, "shift_against_O_pm_per_MV_per_cm": 1.37}, "Hf": {"coordination": 6.8, "bond_A": 2.139, "bader_charge_e": 2.73, "mean_born_charge_e": 5.2, "shift_against_O_pm_per_MV_per_cm": 1.36}, "O": {"coordination": 3.5, "bond_A": 2.139, "bader_charge_e": -1.37, "mean_born_charge_e": -2.6}}, "largest_shear_stress_that_the_held_shape_leaves_GPa": 0.6, "anions'_mean_tetragonal_shift_along_a_b_c_A": [0.22, 0.0, 0.02], "vacancies'_and_guest_anions'_sites": [{"what": "anion vacancy", "bonded_sites": ["Hf", "Hf", "Hf", "Sc"], "nearest_dopant_A": 2.1, "nearest_vacancy_A": 5.7}, {"what": "anion vacancy", "bonded_sites": ["Hf", "Hf", "Sc", "Sc"], "nearest_dopant_A": 2.1, "nearest_vacancy_A": 5.7}], "effective_polar_frequency_per_cm": 240, "ions'_part_of_the_permittivity_33": {"linear": 33.3, "between fields of ±1 MV/cm": 33.5}}}, "monoclinic (P2₁/c)": {"mean_static_permittivity": {"r²SCAN+rVV10": 16.8, "r²SCAN": 17.2, "PBEsol": 17.8, "LDA": 16.9, "HSE06": 16.6}, "static_permittivity's_principal_values": {"r²SCAN+rVV10": [14.4, 17.5, 18.4], "r²SCAN": [14.8, 18.0, 18.8], "PBEsol": [15.2, 18.5, 19.5], "LDA": [14.5, 17.6, 18.6], "HSE06": [14.4, 17.3, 18.1]}, "mean_optical_permittivity": {"r²SCAN+rVV10": 4.5, "r²SCAN": 4.47, "PBEsol": 4.87, "LDA": 4.9, "HSE06": 4.18}, "Hill_bulk_and_shear_moduli_GPa": {"r²SCAN+rVV10": [196, 96]}, "gap_eV": {"r²SCAN+rVV10": 3.93, "r²SCAN": 3.99, "PBEsol": 3.52, "LDA": 3.47, "HSE06": 5.12}, "lattice_constants_A": {"r²SCAN+rVV10": [5.267, 5.113, 5.16], "r²SCAN": [5.291, 5.132, 5.164], "PBEsol": [5.269, 5.114, 5.158], "LDA": [5.217, 5.068, 5.119], "HSE06": [5.296, 5.142, 5.158]}, "what_explains_them_in_r²SCAN+rVV10": {"angles_deg": [90.0, 90.0, 99.4], "volume_per_cation_site_A3": 34.27, "density_g_per_cm3": 9.341, "by_element": {"Sc": {"coordination": 6.1, "bond_A": 2.12, "bader_charge_e": 2.11, "mean_born_charge_e": 3.86, "shift_against_O_pm_per_MV_per_cm": 0.51}, "Hf": {"coordination": 6.6, "bond_A": 2.119, "bader_charge_e": 2.71, "mean_born_charge_e": 5.07, "shift_against_O_pm_per_MV_per_cm": 0.49}, "O": {"coordination": 3.4, "bond_A": 2.12, "bader_charge_e": -1.36, "mean_born_charge_e": -2.54}}, "largest_shear_stress_that_the_held_shape_leaves_GPa": 1.2, "vacancies'_and_guest_anions'_sites": [{"what": "anion vacancy", "bonded_sites": ["Hf", "Hf", "Sc"], "nearest_dopant_A": 2.0, "nearest_vacancy_A": 3.9}, {"what": "anion vacancy", "bonded_sites": ["Hf", "Hf", "Sc"], "nearest_dopant_A": 2.1, "nearest_vacancy_A": 3.9}], "effective_polar_frequency_per_cm": 348, "ions'_part_of_the_permittivity_33": {"linear": 12.9, "between fields of ±1 MV/cm": 12.9}}}}, "changes": {"from": "HfO2, stress-free", "the polar phase's mean static permittivity": {"r²SCAN+rVV10": 0.3, "r²SCAN": 0.2, "PBEsol": 0.2, "LDA": 0.4, "HSE06": 0.3, "methods_agree_on_the_sign": "too close to tell"}, "the polar phase's e33, in C/m²": {"r²SCAN+rVV10": 0.43, "r²SCAN": 0.4, "PBEsol": 0.44, "LDA": 0.47, "HSE06": 0.43, "methods_agree_on_the_sign": "yes"}, "the polar phase's d33 with its plane clamped, in pm/V": {"r²SCAN+rVV10": 1.0, "r²SCAN": 0.92, "PBEsol": 1.05, "LDA": 1.13, "HSE06": 0.96, "methods_agree_on_the_sign": "yes"}, "the tetragonal phase's mean static permittivity": {"r²SCAN+rVV10": -48.1, "r²SCAN": -82.7, "PBEsol": -52.2, "LDA": -24.7, "HSE06": -47.3, "methods_agree_on_the_sign": "yes"}, "the monoclinic phase's mean static permittivity": {"r²SCAN+rVV10": -0.5, "r²SCAN": -0.4, "PBEsol": -0.4, "LDA": -0.6, "HSE06": -0.4, "methods_agree_on_the_sign": "yes"}}, "r²SCAN+rVV10_structure_of_the_polar_phase": {"cell_A": [[10.409, 0.0, 0.0], [0.0, 10.059, 0.0], [0.0, 0.0, 10.11]], "fractional_positions": {"Sc": "0.0013 0.9869 0.9880; 0.7701 0.4953 0.7502; 0.4834 0.4878 0.4978; 0.5063 0.2679 0.2530", "Hf": "0.9815 0.9917 0.5000; 0.0154 0.7566 0.7494; 0.0172 0.7634 0.2480; 0.9828 0.4931 0.0011; 0.9855 0.4937 0.5008; 0.0148 0.2582 0.7550; 0.0158 0.2583 0.2532; 0.7643 0.9907 0.7540; 0.7603 0.9814 0.2455; 0.7339 0.7528 0.9918; 0.7351 0.7559 0.5004; 0.7654 0.4892 0.2554; 0.7302 0.2777 0.0028; 0.7402 0.2726 0.5195; 0.4826 0.9781 0.9878; 0.4851 0.9929 0.5024; 0.5179 0.7485 0.7407; 0.5157 0.7549 0.2481; 0.4787 0.4925 0.0029; 0.5126 0.2609 0.7513; 0.2648 0.9905 0.7464; 0.2733 0.9930 0.2502; 0.2332 0.7564 0.9995; 0.2351 0.7576 0.4997; 0.2668 0.4905 0.7483; 0.2658 0.4912 0.2536; 0.2300 0.2591 0.0039; 0.2348 0.2608 0.5018", "O": "0.8675 0.8550 0.8728; 0.8828 0.8582 0.6251; 0.8706 0.8515 0.3744; 0.8804 0.8803 0.1226; 0.9360 0.5918 0.8246; 0.8190 0.5898 0.5653; 0.9353 0.5894 0.3160; 0.8149 0.5900 0.0736; 0.8677 0.3555 0.8803; 0.8867 0.3578 0.6298; 0.8684 0.3556 0.3806; 0.8792 0.3538 0.1295; 0.9220 0.0968 0.8304; 0.8163 0.0945 0.5774; 0.9083 0.0993 0.3214; 0.6154 0.8868 0.8663; 0.6345 0.8941 0.6213; 0.6219 0.9019 0.3702; 0.6324 0.8924 0.1139; 0.6826 0.6578 0.8193; 0.5679 0.6602 0.5644; 0.6835 0.6610 0.3180; 0.5630 0.6621 0.0664; 0.6112 0.3878 0.8828; 0.6344 0.3922 0.6362; 0.6261 0.3722 0.3778; 0.6239 0.4022 0.1265; 0.6687 0.1430 0.8612; 0.5749 0.1571 0.5760; 0.6783 0.1475 0.1563; 0.3686 0.8547 0.8752; 0.3822 0.8553 0.6245; 0.3700 0.8551 0.3736; 0.3851 0.8545 0.1222; 0.4334 0.5864 0.8204; 0.3168 0.5904 0.5707; 0.4350 0.5873 0.3123; 0.3111 0.5883 0.0699; 0.3636 0.3522 0.8766; 0.3808 0.3501 0.6277; 0.3636 0.3571 0.3771; 0.3783 0.3549 0.1253; 0.4306 0.0880 0.8173; 0.3175 0.0897 0.5685; 0.4437 0.0917 0.3239; 0.3386 0.0986 0.0726; 0.1217 0.8904 0.8692; 0.1320 0.8958 0.6212; 0.1168 0.9007 0.3720; 0.1421 0.8949 0.1242; 0.1846 0.6589 0.8188; 0.0670 0.6621 0.5692; 0.1823 0.6632 0.3191; 0.0611 0.6671 0.0671; 0.1168 0.3932 0.8774; 0.1322 0.3946 0.6264; 0.1172 0.3946 0.3764; 0.1289 0.3966 0.1272; 0.1788 0.1541 0.8270; 0.0661 0.1590 0.5727; 0.1815 0.1584 0.3197; 0.0612 0.1587 0.0755"}}, "notes_on_the_results": {"doubts": ["In every method the tetragonal cell has distorted with the cell's own period, and only 57 to 71% of the Hf and Zr that could have eight bonds keep them. That can halve its permittivity."]}, "run_times": ["one phase's search with PET-MAD, and its r²SCAN+rVV10 relaxations in our DFT code, 3 runs (94 atoms): 1,304 to 2,056 s each on 4 vCPUs (AMD EPYC).", "one phase's search with PET-MAD, and its r²SCAN+rVV10 relaxations in our DFT code, 3 runs (94 atoms): 1,780 to 2,663 s each on 8 vCPUs (AMD EPYC).", "r²SCAN+rVV10 relaxations and responses to fields and strains, for 3 phases, in our DFT code (94 atoms): 3,032 s on 16 vCPUs (AMD EPYC).", "the phases relaxed again in r²SCAN, in our DFT code, with steps from PET-MAD (94 atoms): 123 s on 8 vCPUs (AMD EPYC).", "r²SCAN relaxations and responses to fields and strains, for 3 phases, in our DFT code (94 atoms): 1,451 s on 16 vCPUs (AMD EPYC).", "the phases relaxed again in PBEsol, in our DFT code, with steps from PET-MAD (94 atoms): 91 s on 8 vCPUs (AMD EPYC).", "PBEsol relaxations and responses to fields and strains, for 3 phases, in our DFT code (94 atoms): 1,048 s on 16 vCPUs (AMD EPYC).", "the phases relaxed again in LDA, in our DFT code, with steps from PET-MAD (94 atoms): 115 s on 8 vCPUs (AMD EPYC).", "LDA relaxations and responses to fields and strains, for 3 phases, in our DFT code (94 atoms): 1,041 s on 16 vCPUs (AMD EPYC).", "HSE06 relaxations and responses to fields and strains, for 3 phases, in our DFT code (94 atoms): 487 s on one H200."]}